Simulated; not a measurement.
{"formula": "Y3AsSe2", "space_group": "Immm", "property": "electric field gradients and quadrupole couplings", "method": {"name": "r²SCAN", "program": "dft", "known_error": "In our tests on 74 crystals, 83 quadrupole couplings of various elements lay typically 10% from the measured ones, and within 25% four times in five, though small ones can be far off."}, "notes": ["The gradients are for atoms at rest. Vzz is the tensor's principal value of largest size. A coupling is the size of eQVzz/h, for the isotope's tabulated quadrupole moment Q (Stone, IAEA, INDC(NDS)-0833, 2021). A site's number counts its element's sites in the structure's order."], "caution": "Some of these results are doubtful; see the notes after them.", "values": {"sites": {"Y1": {"Vzz_1e21_V_per_m2": -5.7, "asymmetry": 0.02}, "Y2": {"Vzz_1e21_V_per_m2": 2.32, "asymmetry": 0.23}, "As": {"Vzz_1e21_V_per_m2": 2.49, "asymmetry": 0.45, "Vzz_axis": "along b (towards a neighbouring Y)", "isotope": "75As", "quadrupole_coupling_size_MHz": 18.7, "highest_NQR_line_MHz": 9.68}, "Se": {"Vzz_1e21_V_per_m2": -1.51, "asymmetry": 0.1}}}, "structure": {"cell": {"a": 4.09, "b": 5.769, "c": 12.31}, "sites": [["Y", "2a", 0, 0, 0], ["Y", "4i", 0, 0, 0.3414], ["As", "2d", 0.5, 0, 0.5], ["Se", "4j", 0.5, 0, 0.1687]], "relaxed_in": "r²SCAN", "starting_structure": "a calculated one from the Alexandria database"}, "ground_state": {"method": "r²SCAN", "program": "dft", "energy_above_hull_meV_per_atom": 0, "magnetic_order": "none"}, "notes_on_the_results": {"notes": ["By Löwdin's projections, As's p orbital along the axis of Vzz holds 1.35 electrons, and the two across it 1.36 each on average. These counts move charge from anions to cations, so they compare only between sites with like neighbours, and to about 0.03 electron. In our tests an imbalance of under 0.2 electron followed the gradient poorly.", "At Y1, Y2 and Se, a coarser mesh of k-points may change the gradient by up to a quarter, or by 0.04 × 10²¹ V/m² where it is small."]}, "run_times": {"this_property": ["r²SCAN single point with electric field gradients (6 atoms, 2,880 k-points): 15 s on 16 vCPUs (AMD EPYC).", "r²SCAN single point with electric field gradients (6 atoms, 1,296 k-points): 24 s on 4 vCPUs (AMD EPYC).", "r²SCAN single point (6 atoms, 576 k-points): 19 s on 4 vCPUs (AMD EPYC).", "Together these used 6.9 vCPU-minutes."]}}